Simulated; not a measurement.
{"formula": "SrUSn2S6", "space_group": "R3", "property": "refractive index and optical absorption", "method": {"name": "r²SCAN with spin–orbit coupling, by independent particles, with the shift that would give HSE06's gap without the coupling, and without excitons, local fields or phonons", "program": "dft", "known_error": "In our tests it missed 15 measured gaps of compounds of Tl, Pb or Bi by 0.4 eV on average, mostly too low, and eight refractive indices were 4% too high."}, "notes": ["Each transition is smeared by 0.1 eV, which limits how well an onset is placed.", "The remaining notes are on the crystal's structure and ground state.", "The ground state's two gaps alone don't show whether spin–orbit coupling has inverted the bands.", "With spin–orbit coupling a gap in r²SCAN+rVV10 is usually too narrow, unless the bands are inverted, so it needn't be nearer the real one than the gap without."], "caution": "Some of these results are doubtful; see the notes after them.", "values": {"refractive_index_at_long_wavelengths": 3.14, "electronic_permittivity": 9.87, "refractive_index_at_589_nm": 2.79, "refractive_index_at_589_nm_by_polarisation": {"across c": 2.76, "along c": 2.94}, "birefringence_at_long_wavelengths": 0.372, "birefringence_at_589_nm": 0.189, "abbe_number": null, "onset_of_direct_absorption_at_1_per_μm_eV": 1.3, "onset_above_band_gap_eV": 0.21, "onset_of_direct_absorption_at_10_per_μm_eV": 1.38, "direct_absorption_at_589_nm_per_μm": 24, "efficiency_of_an_ideal_solar_cell_0.5_μm_thick_by_direct_absorption_percent": 26.0}, "structure": {"cell": {"a": 7.12, "c": 18.189}, "sites": [["Sr", "3a", 0, 0, 0], ["U", "3a", 0, 0, 0.4849], ["Sn", "3a", 0, 0, 0.2835], ["Sn", "3a", 0, 0, 0.7948], ["S", "9b", 0.0048, 0.3791, 0.2224], ["S", "9b", 0.0253, 0.7315, 0.3939]], "relaxed_in": "r²SCAN+rVV10", "starting_structure": "a calculated one from the Alexandria database"}, "ground_state": {"method": "r²SCAN+rVV10", "program": "dft", "energy_above_hull_meV_per_atom": 165, "magnetic_order": "none"}, "notes_on_the_results": {"notes": ["Every transition is moved up by 0.82 eV, which without the coupling would make the least direct gap 1.49 eV, as in HSE06. The coupling narrows r²SCAN's least direct gap by 0.19 eV, to 0.48 eV, which the shift makes 1.30 eV. It narrows r²SCAN's band gap by 0.22 eV, and the same change turns the 1.31 eV in HSE06 into 1.09 eV.", "The absorption at 589 nm is rough: near that height above the edge, a sum on this k-mesh without the coupling is up to 30% off the converged absorption. The absorption that is given below without the coupling is the converged one.", "Up to 8 eV, the mean ε₂, smoothed by 0.1 eV, has 5 peaks, of which the lowest in energy and the most prominent are 6.1 at 1.5 eV, 8.9 at 1.9 eV, 10 at 4.1 eV and 9.6 at 6.0 eV.", "Light of 589 nm lies above the direct gap, so the index there is the real part of a complex one, which we haven't tested and which can change fast with the wavelength. The mean index doesn't rise from 656 nm to 486, where it is 3.54 and 3.12, so it has no Abbe number.", "Sunlight (AM1.5G) offers 44.4 mA/cm² above the band gap of 1.09 eV, of which a film 500 nm thick on a mirror, with no reflection at its front, absorbs 35.8 by direct transitions. With only the radiative loss of a perfect absorber with that gap, a film's efficiency would be 26.0%. That is as uncertain as the absorption near the edge.", "Without the coupling, by the same functional and shift, absorption would reach 1 per μm at 1.49 eV, which is 0.18 eV above its band gap of 1.31 eV; at 589 nm the absorption would be 35 per μm and the index 3.02; a film's efficiency would be 26.9%.", "With an empty 5f shell, the real absorption can begin far under HSE06's gap. UO₃'s begins about 1 eV under it (Wei et al., Chem. Sci. 16, 6744, 2025), and uranyl salts absorb from 2.5 eV (Skrodzki et al., Sci. Rep. 8, 11629, 2018), though our HSE06 gives UO₂F₂ a gap of 5.0 eV. The shift exceeds the unshifted direct gap with the coupling, so the strength of the absorption near the edge is uncertain. The coupling could be strong enough here to have inverted the bands, which this crystal's symmetry wouldn't show. If it has, this isn't an ordinary insulator's spectrum. r²SCAN misplaces the f levels of uranium, so the transitions from or to them are unreliable.", "HSE06's own gap with the coupling is 0.98 eV, where this spectrum takes 1.09.", "The remaining notes are on the crystal's structure and ground state.", "At its size, the gap in r²SCAN+rVV10 is typically 20 to 40% too narrow, by our tests, and can be under half the real one."]}, "run_times": {"this_property": ["r²SCAN single point, 2 runs (10 atoms): 13 s (50 k-points) and 21 s (162 k-points) on 4 vCPUs (Intel Xeon).", "r²SCAN single point with band energies (10 atoms, 98 k-points, bands at 89 k-points): 14 s on 16 vCPUs (Intel Xeon).", "r²SCAN single point with band energies (10 atoms, 98 k-points, bands at 13 k-points): 21 s on 4 vCPUs (Intel Xeon).", "HSE06 single point (10 atoms, 4×4×4 k-mesh): 80 s on 16 vCPUs (Intel Xeon).", "r²SCAN+SOC single point with band energies (10 atoms, 4×4×4 k-mesh, with a search for the band edges over many further k-points): 34 s on 16 vCPUs (Intel Xeon).", "r²SCAN+SOC ground state and band symmetries (10 atoms, 4×4×4 k-mesh): 56 s on 16 vCPUs (Intel Xeon).", "r²SCAN+SOC single point with independent-particle optics (10 atoms, 98 k-points, 2,646-point k-mesh for the optics, 132 empty bands): 24 min on 32 vCPUs (Intel Xeon).", "r²SCAN single point with independent-particle optics (10 atoms, 98 k-points, 2,646-point k-mesh for the optics, 110 bands): 2.1 min on 16 vCPUs (Intel Xeon).", "r²SCAN single point with independent-particle optics (10 atoms, 5×5×5 k-mesh, 110 bands, k·p interpolation between the k-points): 72 s on 4 vCPUs (Intel Xeon).", "Together these used 14 vCPU-hours."]}}